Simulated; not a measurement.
{"material": "amorphous Si₀.₈La₀.₂O₁.₁₆N₀.₅ on Si", "family": "amorphous insulators on silicon, germanium and other cubic channels", "design": {"channel": "Si", "host": "Si", "guest": "La", "share": 0.2, "nitrogen": 0.3}, "what": "one periodic stack of amorphous Si₀.₈La₀.₂O₁.₁₆N₀.₅ and Si(001), with two interfaces", "formula": "La10N28O67Si127", "method": "A stack is periodic, with two abrupt interfaces on Si(001), and has no native oxide, interlayer, hydrogen or fixed charge. The insulator has just enough extra anions to take the electrons of the faces' cut bonds. The insulator was melted and quenched between the faces by the learned potential PET-MAD, with every mass set to 25 u, under restraints that keep the channel whole, its back bonds free of anions, the anions apart and the film unpolarised. Then r²SCAN relaxed it for up to about eight steps at one k-point, with the channel's inner planes held, and lined up the two sides by the potentials at their atoms. The insulator's edges are medians over 6 cells of the glass alone, which PET-MAD quenched and r²SCAN relaxed. They are from PBE0 with 1/ε∞ of exact exchange, in one snapshot of PET-MAD's zero-point and 300 K vibrations. The channel's edges are HSE06's at r²SCAN's lattice, with the valence edge raised as spin–orbit coupling raises r²SCAN's. The code is our DFT code, but for the channel's lattice and spin–orbit shift and the glass's ε∞, which are VASP's.", "check_against_measurements": {"summary": "This method failed its check, against internal photoemission from one group on 12 channels and photoemission from seven groups on silicon. Between channels, a change in the insulator's conduction edge over the channel's valence edge was 0.68 eV off (root mean square), where 0.5 was allowed and predicting no change gives 0.70. A change of insulator was 0.69 eV off for electrons, against 0.64, and 0.87 for holes, against 0.92. Without silica, both were about twice as far off as predicting no change. Against internal photoemission, the conduction edges of insulators other than silica lay 0.5 eV too low on silicon, on average, and 0.5 eV too high on germanium. Barriers for holes were 0.7 eV too high on average, and Al₂O₃'s and HfO₂'s on silicon 0.9 to 2.3 eV too high. Nine of the alloy channels weren't compared, SiGe among them. The channel's gap, which the barrier for electrons subtracts, is unchecked, as are the density, the permittivity and the bonds.", "properties": {}}, "caveats": ["The potential feels no long-range field, and it sets where the ions near the interface end up, and so the interface's dipole. Melting eight pairs again in r²SCAN moved their mean barriers by up to 0.7 eV, and the standard errors leave that out.", "A stack has a gap if r²SCAN gives it over 0.3 eV at its one k-point. The others are averaged in, and the mean is unsound if they are the majority.", "By our own rule, a cell is partly crystallised if its cations' strongest Bragg peak is over half a perfect crystal's. Glassy ones have 0.15 to 0.4 of it, and some lie between.", "The hybrid's gaps of these glasses can miss those of real films by about 2 eV either way. Silica's is 9.9 eV against a measured 8.9 (Afanas'ev and Stesmans, 2000)."], "against_photoemission": "This very pair wasn't compared. In the check's Si₀.₅₇Hf₀.₄₃O₁.₂₆N₀.₄₉ on Si, the insulator's conduction edge over the channel's valence edge is 0.38 eV above one group's measured value, and the barrier for holes is 0.60 eV above one group's measured value. Nitrogen moves the valence edge, and this design may miss by another amount.", "this_stack": {"electron_barrier_ev": 1.338, "hole_barrier_ev": 3.624, "r2scan_gap_at_one_k_point_ev": 0.014}, "mean_of_all_stacks": {"electron_barrier_ev": 1.963, "hole_barrier_ev": 2.996, "percent_with_a_gap": 70.0}, "partly_crystallised": false, "strongest_bragg_peak_of_the_cations": 0.165, "mean_atom_of_the_channel_faces": {"bonds_to_insulator_anions": 2.0, "bonds_to_insulator_cations": 0.0, "bonds_along_the_face": 0.0, "share_with_under_four_bonds": 0.0}, "largest_force_left_ev_angstrom": 0.084, "quench_ps": 13.8, "structure_from_learned_potential": {"lattice_angstrom": [[10.88, 0.0, 0.0], [0.0, 10.88, 0.0], [0.0, 0.0, 32.999]], "sites_fractional": [["Si", 0.9824, 0.9616, 0.4193], ["Si", 0.2526, 0.2775, 0.4077], ["Si", 0.016, 0.4962, 0.4116], ["Si", 0.295, 0.7988, 0.413], ["Si", 0.501, 0.9942, 0.4051], ["Si", 0.7071, 0.1979, 0.4144], ["Si", 0.4758, 0.4662, 0.4144], ["Si", 0.7678, 0.7614, 0.407], ["Si", 0.1273, 0.3837, 0.364], ["Si", 0.3667, 0.1258, 0.3706], ["Si", 0.1312, 0.8795, 0.3719], ["Si", 0.3802, 0.6275, 0.3748], ["Si", 0.6225, 0.3627, 0.3731], ["Si", 0.8763, 0.1139, 0.3767], ["Si", 0.6296, 0.872, 0.366], ["Si", 0.8898, 0.6261, 0.3706], ["Si", 0.9948, 0.2453, 0.3314], ["Si", 0.2469, 0.0021, 0.3288], ["Si", 0.0083, 0.7534, 0.3295], ["Si", 0.2575, 0.5108, 0.3287], ["Si", 0.4969, 0.2487, 0.3296], ["Si", 0.7561, 0.0027, 0.3291], ["Si", 0.499, 0.7456, 0.3293], ["Si", 0.7518, 0.4966, 0.3325], ["Si", 0.125, 0.125, 0.2885], ["Si", 0.375, 0.375, 0.2885], ["Si", 0.125, 0.625, 0.2885], ["Si", 0.375, 0.875, 0.2885], ["Si", 0.625, 0.125, 0.2885], ["Si", 0.875, 0.375, 0.2885], ["Si", 0.625, 0.625, 0.2885], ["Si", 0.875, 0.875, 0.2885], ["Si", 0.0, 0.0, 0.2473], ["Si", 0.25, 0.25, 0.2473], ["Si", 0.0, 0.5, 0.2473], ["Si", 0.25, 0.75, 0.2473], ["Si", 0.5, 0.0, 0.2473], ["Si", 0.75, 0.25, 0.2473], ["Si", 0.5, 0.5, 0.2473], ["Si", 0.75, 0.75, 0.2473], ["Si", 0.125, 0.375, 0.2061], ["Si", 0.375, 0.125, 0.2061], ["Si", 0.125, 0.875, 0.2061], ["Si", 0.375, 0.625, 0.2061], ["Si", 0.625, 0.375, 0.2061], ["Si", 0.875, 0.125, 0.2061], ["Si", 0.625, 0.875, 0.2061], ["Si", 0.875, 0.625, 0.2061], ["Si", 0.0, 0.25, 0.1648], ["Si", 0.25, 0.0, 0.1648], ["Si", 0.0, 0.75, 0.1648], ["Si", 0.25, 0.5, 0.1648], ["Si", 0.5, 0.25, 0.1648], ["Si", 0.75, 0.0, 0.1648], ["Si", 0.5, 0.75, 0.1648], ["Si", 0.75, 0.5, 0.1648], ["Si", 0.125, 0.125, 0.1236], ["Si", 0.375, 0.375, 0.1236], ["Si", 0.125, 0.625, 0.1236], ["Si", 0.375, 0.875, 0.1236], ["Si", 0.625, 0.125, 0.1236], ["Si", 0.875, 0.375, 0.1236], ["Si", 0.625, 0.625, 0.1236], ["Si", 0.875, 0.875, 0.1236], ["Si", 0.9985, 0.0044, 0.0829], ["Si", 0.2514, 0.248, 0.0827], ["Si", 0.0023, 0.503, 0.0815], ["Si", 0.2471, 0.7498, 0.0831], ["Si", 0.5032, 0.9998, 0.0798], ["Si", 0.7503, 0.2468, 0.0817], ["Si", 0.5005, 0.5019, 0.0817], ["Si", 0.7514, 0.7473, 0.0799], ["Si", 0.1341, 0.3784, 0.0421], ["Si", 0.3748, 0.1288, 0.0396], ["Si", 0.1237, 0.8791, 0.0437], ["Si", 0.3643, 0.6205, 0.0415], ["Si", 0.6285, 0.3756, 0.0414], ["Si", 0.8777, 0.1248, 0.0387], ["Si", 0.6258, 0.8694, 0.0363], ["Si", 0.8832, 0.6273, 0.0375], ["Si", 0.9897, 0.2777, 0.0019], ["Si", 0.2652, 0.9781, 0.0009], ["Si", 0.9978, 0.7753, 0.997], ["Si", 0.2754, 0.4718, 0.9956], ["Si", 0.4797, 0.2799, 0.9982], ["Si", 0.7822, 0.9749, 0.9953], ["Si", 0.4586, 0.7645, 0.9997], ["Si", 0.7759, 0.4758, 0.9987], ["O", 0.9064, 0.2186, 0.8215], ["O", 0.5497, 0.2207, 0.9581], ["Si", 0.2447, 0.6944, 0.8531], ["O", 0.8081, 0.2294, 0.6278], ["N", 0.6592, 0.6683, 0.5985], ["O", 0.4556, 0.4118, 0.8333], ["La", 0.3431, 0.9332, 0.6579], ["O", 0.8581, 0.5043, 0.668], ["N", 0.1016, 0.5538, 0.6881], ["La", 0.5805, 0.4111, 0.9181], ["O", 0.0108, 0.7746, 0.7651], ["O", 0.7709, 0.4809, 0.4818], ["Si", 0.6532, 0.5755, 0.4744], ["O", 0.7343, 0.7053, 0.6795], ["O", 0.6128, 0.0492, 0.8772], ["O", 0.9778, 0.0911, 0.6696], ["O", 0.4297, 0.2115, 0.7229], ["Si", 0.0524, 0.1773, 0.7033], ["O", 0.7816, 0.6867, 0.7672], ["O", 0.5553, 0.974, 0.5278], ["O", 0.3628, 0.2319, 0.5759], ["Si", 0.4842, 0.5568, 0.8362], ["N", 0.2769, 0.6783, 0.9021], ["N", 0.2663, 0.4824, 0.7543], ["Si", 0.8226, 0.9079, 0.5878], ["La", 0.4304, 0.8219, 0.5021], ["N", 0.051, 0.9818, 0.4638], ["Si", 0.3257, 0.2294, 0.6888], ["O", 0.9668, 0.3275, 0.4938], ["Si", 0.5892, 0.5274, 0.6096], ["O", 0.9385, 0.4407, 0.7407], ["O", 0.8305, 0.9018, 0.7996], ["N", 0.3174, 0.0737, 0.8271], ["O", 0.7557, 0.3037, 0.8749], ["O", 0.54, 0.6585, 0.73], ["Si", 0.9796, 0.4507, 0.6929], ["Si", 0.8864, 0.7625, 0.793], ["N", 0.9742, 0.8613, 0.5807], ["Si", 0.7248, 0.5497, 0.6851], ["Si", 0.8204, 0.8398, 0.6832], ["O", 0.2772, 0.6017, 0.513], ["O", 0.5721, 0.2575, 0.6394], ["Si", 0.1574, 0.7821, 0.7546], ["N", 0.057, 0.7436, 0.5094], ["O", 0.7345, 0.0217, 0.9512], ["O", 0.7077, 0.4947, 0.7295], ["O", 0.3725, 0.1547, 0.6486], ["N", 0.5847, 0.5345, 0.6618], ["La", 0.5017, 0.9438, 0.8339], ["Si", 0.7236, 0.6726, 0.5518], ["Si", 0.8471, 0.3635, 0.4664], ["O", 0.0622, 0.2375, 0.9608], ["N", 0.157, 0.2699, 0.8145], ["O", 0.4873, 0.6874, 0.9572], ["N", 0.504, 0.7807, 0.6572], ["O", 0.8654, 0.8632, 0.4243], ["O", 0.5867, 0.5931, 0.8031], ["Si", 0.086, 0.7055, 0.6758], ["Si", 0.4701, 0.1865, 0.607], ["O", 0.8833, 0.8693, 0.9862], ["O", 0.6554, 0.0712, 0.7738], ["N", 0.4139, 0.8907, 0.4323], ["Si", 0.6261, 0.6931, 0.7697], ["N", 0.2145, 0.9636, 0.6057], ["O", 0.1346, 0.735, 0.6296], ["Si", 0.6843, 0.2818, 0.6053], ["La", 0.8193, 0.0793, 0.8829], ["O", 0.7908, 0.8167, 0.5464], ["N", 0.597, 0.8397, 0.7795], ["O", 0.0416, 0.5942, 0.8989], ["N", 0.3788, 0.8876, 0.9841], ["Si", 0.9555, 0.2109, 0.6371], ["O", 0.9347, 0.454, 0.8444], ["O", 0.1581, 0.2619, 0.4465], ["O", 0.7585, 0.0305, 0.5721], ["N", 0.7679, 0.9334, 0.7178], ["O", 0.3567, 0.6431, 0.8188], ["O", 0.7564, 0.2478, 0.4586], ["Si", 0.4364, 0.7042, 0.9108], ["Si", 0.7146, 0.9353, 0.7671], ["Si", 0.0367, 0.1796, 0.7994], ["Si", 0.1941, 0.1544, 0.8479], ["N", 0.2151, 0.7619, 0.4566], ["O", 0.8702, 0.6193, 0.5507], ["Si", 0.0049, 0.5816, 0.8522], ["O", 0.464, 0.8441, 0.8952], ["O", 0.344, 0.6034, 0.6838], ["O", 0.2016, 0.1491, 0.701], ["Si", 0.1469, 0.6399, 0.9323], ["N", 0.0139, 0.3081, 0.6755], ["O", 0.8819, 0.3726, 0.9874], ["O", 0.9944, 0.053, 0.9162], ["N", 0.3947, 0.392, 0.9769], ["N", 0.7614, 0.8762, 0.6341], ["La", 0.5215, 0.0133, 0.9416], ["O", 0.4627, 0.5011, 0.5879], ["O", 0.601, 0.0942, 0.426], ["O", 0.7585, 0.3862, 0.7968], ["N", 0.0995, 0.5126, 0.4586], ["O", 0.0315, 0.1959, 0.5966], ["Si", 0.2309, 0.6003, 0.7842], ["O", 0.6976, 0.4282, 0.5975], ["Si", 0.7975, 0.3925, 0.7501], ["O", 0.1917, 0.5204, 0.958], ["O", 0.3627, 0.3678, 0.424], ["O", 0.9059, 0.3957, 0.4221], ["Si", 0.1091, 0.3623, 0.4807], ["O", 0.1934, 0.1784, 0.8959], ["Si", 0.8358, 0.3465, 0.8369], ["N", 0.1437, 0.5987, 0.8281], ["Si", 0.2515, 0.5005, 0.7037], ["O", 0.7764, 0.2697, 0.7245], ["La", 0.4062, 0.4336, 0.5261], ["O", 0.2104, 0.0451, 0.9597], ["O", 0.2844, 0.3701, 0.6812], ["Si", 0.1353, 0.8755, 0.486], ["N", 0.6054, 0.2136, 0.5669], ["O", 0.9546, 0.7758, 0.6783], ["La", 0.6486, 0.1337, 0.7061], ["Si", 0.61, 0.0576, 0.5631], ["O", 0.2385, 0.9325, 0.5168], ["N", 0.0799, 0.0482, 0.8265], ["Si", 0.6465, 0.7654, 0.6381], ["O", 0.2148, 0.9156, 0.7671], ["La", 0.1847, 0.1369, 0.5535], ["O", 0.2004, 0.3433, 0.5183], ["O", 0.9172, 0.695, 0.8354], ["N", 0.6176, 0.6473, 0.5179], ["N", 0.0891, 0.7508, 0.959], ["Si", 0.2077, 0.9647, 0.8142], ["Si", 0.1105, 0.1227, 0.934], ["La", 0.3572, 0.2942, 0.7882], ["O", 0.6992, 0.6818, 0.4419], ["O", 0.1756, 0.7924, 0.7043], ["Si", 0.4871, 0.6451, 0.6846], ["N", 0.5125, 0.5983, 0.8831], ["O", 0.7102, 0.5098, 0.9567], ["O", 0.0152, 0.1647, 0.7504], ["N", 0.5251, 0.5022, 0.4605], ["Si", 0.9443, 0.7481, 0.5432], ["Si", 0.1094, 0.8619, 0.6052], ["O", 0.2299, 0.8382, 0.84], ["O", 0.5133, 0.0351, 0.6041], ["Si", 0.1615, 0.6382, 0.4846]]}, "structure_after_r2scan": {"lattice_angstrom": [[10.88, 0.0, 0.0], [0.0, 10.88, 0.0], [0.0, 0.0, 32.999]], "sites_fractional": [["Si", 0.9773, 0.9621, 0.4207], ["Si", 0.2493, 0.2774, 0.4085], ["Si", 0.0113, 0.4956, 0.4117], ["Si", 0.2903, 0.7986, 0.4132], ["Si", 0.4977, 0.9934, 0.406], ["Si", 0.7015, 0.1963, 0.4155], ["Si", 0.4699, 0.4657, 0.4149], ["Si", 0.7646, 0.7623, 0.4088], ["Si", 0.1249, 0.3828, 0.3645], ["Si", 0.3634, 0.1256, 0.3715], ["Si", 0.1266, 0.8803, 0.3724], ["Si", 0.3755, 0.6268, 0.375], ["Si", 0.6184, 0.3619, 0.3738], ["Si", 0.8723, 0.114, 0.3773], ["Si", 0.6273, 0.871, 0.367], ["Si", 0.885, 0.6271, 0.3715], ["Si", 0.9929, 0.244, 0.3316], ["Si", 0.2455, 0.0011, 0.3293], ["Si", 0.0058, 0.7523, 0.33], ["Si", 0.2555, 0.5091, 0.3287], ["Si", 0.4947, 0.2471, 0.33], ["Si", 0.754, 0.0008, 0.3297], ["Si", 0.4978, 0.7446, 0.3298], ["Si", 0.7499, 0.4951, 0.3329], ["Si", 0.125, 0.125, 0.2885], ["Si", 0.375, 0.375, 0.2885], ["Si", 0.125, 0.625, 0.2885], ["Si", 0.375, 0.875, 0.2885], ["Si", 0.625, 0.125, 0.2885], ["Si", 0.875, 0.375, 0.2885], ["Si", 0.625, 0.625, 0.2885], ["Si", 0.875, 0.875, 0.2885], ["Si", 0.0, 0.0, 0.2473], ["Si", 0.25, 0.25, 0.2473], ["Si", 0.0, 0.5, 0.2473], ["Si", 0.25, 0.75, 0.2473], ["Si", 0.5, 0.0, 0.2473], ["Si", 0.75, 0.25, 0.2473], ["Si", 0.5, 0.5, 0.2473], ["Si", 0.75, 0.75, 0.2473], ["Si", 0.125, 0.375, 0.2061], ["Si", 0.375, 0.125, 0.2061], ["Si", 0.125, 0.875, 0.2061], ["Si", 0.375, 0.625, 0.2061], ["Si", 0.625, 0.375, 0.2061], ["Si", 0.875, 0.125, 0.2061], ["Si", 0.625, 0.875, 0.2061], ["Si", 0.875, 0.625, 0.2061], ["Si", 0.0, 0.25, 0.1648], ["Si", 0.25, 0.0, 0.1648], ["Si", 0.0, 0.75, 0.1648], ["Si", 0.25, 0.5, 0.1648], ["Si", 0.5, 0.25, 0.1648], ["Si", 0.75, 0.0, 0.1648], ["Si", 0.5, 0.75, 0.1648], ["Si", 0.75, 0.5, 0.1648], ["Si", 0.125, 0.125, 0.1236], ["Si", 0.375, 0.375, 0.1236], ["Si", 0.125, 0.625, 0.1236], ["Si", 0.375, 0.875, 0.1236], ["Si", 0.625, 0.125, 0.1236], ["Si", 0.875, 0.375, 0.1236], ["Si", 0.625, 0.625, 0.1236], ["Si", 0.875, 0.875, 0.1236], ["Si", 0.9983, 0.0049, 0.0838], ["Si", 0.2507, 0.2494, 0.0826], ["Si", 0.0034, 0.502, 0.0821], ["Si", 0.248, 0.7492, 0.0835], ["Si", 0.5034, 0.9988, 0.0802], ["Si", 0.75, 0.2472, 0.0822], ["Si", 0.4992, 0.5022, 0.0818], ["Si", 0.7512, 0.7469, 0.0807], ["Si", 0.1327, 0.3788, 0.0418], ["Si", 0.3752, 0.1284, 0.0404], ["Si", 0.1255, 0.881, 0.0455], ["Si", 0.3629, 0.6203, 0.0412], ["Si", 0.6274, 0.3755, 0.0422], ["Si", 0.8773, 0.1241, 0.04], ["Si", 0.6245, 0.8667, 0.0371], ["Si", 0.8834, 0.6271, 0.0395], ["Si", 0.9878, 0.2757, 0.0029], ["Si", 0.2654, 0.9792, 0.0022], ["Si", 0.9981, 0.776, 0.0005], ["Si", 0.272, 0.4746, 0.9954], ["Si", 0.4797, 0.2799, 0.9995], ["Si", 0.782, 0.9726, 0.9986], ["Si", 0.4594, 0.7639, 0.0], ["Si", 0.7765, 0.4767, 0.0012], ["O", 0.902, 0.2282, 0.8251], ["O", 0.5484, 0.2235, 0.9586], ["Si", 0.2408, 0.7032, 0.8533], ["O", 0.7954, 0.2264, 0.6307], ["N", 0.652, 0.6655, 0.599], ["O", 0.4459, 0.4186, 0.8312], ["La", 0.3388, 0.9354, 0.6567], ["O", 0.8493, 0.5085, 0.6675], ["N", 0.0936, 0.5581, 0.687], ["La", 0.5734, 0.4262, 0.9226], ["O", 0.0038, 0.7756, 0.7633], ["O", 0.767, 0.4809, 0.4816], ["Si", 0.6486, 0.5748, 0.4748], ["O", 0.7255, 0.708, 0.6802], ["O", 0.6152, 0.0542, 0.8795], ["O", 0.9703, 0.0945, 0.672], ["O", 0.4226, 0.2173, 0.7224], ["Si", 0.0433, 0.184, 0.7051], ["O", 0.7735, 0.6906, 0.7654], ["O", 0.5411, 0.968, 0.5304], ["O", 0.352, 0.2272, 0.5755], ["Si", 0.4791, 0.5617, 0.8355], ["N", 0.2749, 0.6877, 0.9022], ["N", 0.2567, 0.4904, 0.7536], ["Si", 0.8138, 0.9075, 0.5864], ["La", 0.4228, 0.8142, 0.5017], ["N", 0.0462, 0.9833, 0.4654], ["Si", 0.3165, 0.2342, 0.6887], ["O", 0.9619, 0.3267, 0.4945], ["Si", 0.5806, 0.5251, 0.6098], ["O", 0.9338, 0.4507, 0.7403], ["O", 0.8242, 0.9047, 0.7969], ["N", 0.3132, 0.0792, 0.8264], ["O", 0.7498, 0.3218, 0.8771], ["O", 0.5278, 0.6589, 0.7305], ["Si", 0.9713, 0.4559, 0.6921], ["Si", 0.8785, 0.7657, 0.791], ["N", 0.9657, 0.8629, 0.5795], ["Si", 0.7165, 0.5524, 0.685], ["Si", 0.8127, 0.8428, 0.682], ["O", 0.2721, 0.6031, 0.5135], ["O", 0.56, 0.2591, 0.6399], ["Si", 0.1499, 0.7874, 0.7533], ["N", 0.052, 0.7417, 0.5101], ["O", 0.733, 0.0262, 0.9552], ["O", 0.7005, 0.4977, 0.7297], ["O", 0.3597, 0.1582, 0.6486], ["N", 0.5763, 0.536, 0.6622], ["La", 0.5045, 0.9568, 0.8338], ["Si", 0.7171, 0.6686, 0.5525], ["Si", 0.8427, 0.3624, 0.4665], ["O", 0.0572, 0.2348, 0.9612], ["N", 0.1504, 0.277, 0.8168], ["O", 0.4842, 0.6886, 0.9565], ["N", 0.4978, 0.7813, 0.6571], ["O", 0.8616, 0.8634, 0.4269], ["O", 0.5837, 0.5991, 0.8034], ["Si", 0.0784, 0.7094, 0.6741], ["Si", 0.4595, 0.1867, 0.6071], ["O", 0.8838, 0.8682, 0.988], ["O", 0.6473, 0.0738, 0.773], ["N", 0.4085, 0.89, 0.4327], ["Si", 0.6182, 0.6974, 0.7688], ["N", 0.204, 0.9685, 0.6062], ["O", 0.1255, 0.7362, 0.6277], ["Si", 0.6741, 0.2797, 0.6062], ["La", 0.8149, 0.1035, 0.8911], ["O", 0.7814, 0.8141, 0.5457], ["N", 0.5896, 0.8441, 0.7785], ["O", 0.0391, 0.6182, 0.8989], ["N", 0.3794, 0.8884, 0.986], ["Si", 0.9454, 0.2109, 0.6385], ["O", 0.9372, 0.4606, 0.849], ["O", 0.1537, 0.2601, 0.4472], ["O", 0.7481, 0.0298, 0.5714], ["N", 0.7582, 0.9384, 0.7158], ["O", 0.3521, 0.651, 0.818], ["O", 0.7512, 0.2468, 0.4597], ["Si", 0.4344, 0.7109, 0.9102], ["Si", 0.7073, 0.9386, 0.7651], ["Si", 0.0298, 0.1872, 0.8015], ["Si", 0.1902, 0.1585, 0.8486], ["N", 0.2098, 0.7621, 0.4571], ["O", 0.8644, 0.6184, 0.5521], ["Si", 0.0017, 0.5925, 0.8526], ["O", 0.4642, 0.8502, 0.8949], ["O", 0.3357, 0.6081, 0.6833], ["O", 0.1931, 0.1587, 0.7039], ["Si", 0.1484, 0.6458, 0.9331], ["N", 0.0035, 0.3115, 0.6759], ["O", 0.8794, 0.3711, 0.989], ["O", 0.9959, 0.0468, 0.917], ["N", 0.3935, 0.3929, 0.9794], ["N", 0.7548, 0.8742, 0.6328], ["La", 0.5201, 0.0153, 0.9434], ["O", 0.4551, 0.4966, 0.5881], ["O", 0.5965, 0.0925, 0.428], ["O", 0.7631, 0.4037, 0.7988], ["N", 0.095, 0.5116, 0.459], ["O", 0.0178, 0.1919, 0.5974], ["Si", 0.2264, 0.6082, 0.784], ["O", 0.6902, 0.4257, 0.5988], ["Si", 0.7946, 0.4017, 0.7515], ["O", 0.1939, 0.5193, 0.9556], ["O", 0.3581, 0.3672, 0.4265], ["O", 0.903, 0.3938, 0.4226], ["Si", 0.1038, 0.362, 0.4806], ["O", 0.1928, 0.177, 0.8969], ["Si", 0.8341, 0.3585, 0.8393], ["N", 0.1397, 0.6079, 0.828], ["Si", 0.2424, 0.506, 0.7028], ["O", 0.7729, 0.2747, 0.7287], ["La", 0.4008, 0.4342, 0.5249], ["O", 0.2093, 0.0456, 0.9614], ["O", 0.2764, 0.3752, 0.6811], ["Si", 0.1298, 0.8747, 0.4865], ["N", 0.5932, 0.2109, 0.5684], ["O", 0.9476, 0.7798, 0.6778], ["La", 0.6441, 0.1435, 0.7061], ["Si", 0.5989, 0.0553, 0.5639], ["O", 0.231, 0.9289, 0.5187], ["N", 0.0761, 0.054, 0.8265], ["Si", 0.6392, 0.7654, 0.6375], ["O", 0.2068, 0.9204, 0.7664], ["La", 0.1717, 0.1373, 0.5524], ["O", 0.1942, 0.3437, 0.5187], ["O", 0.9094, 0.6978, 0.8334], ["N", 0.6099, 0.6388, 0.5196], ["N", 0.0979, 0.7469, 0.9653], ["Si", 0.203, 0.971, 0.8134], ["Si", 0.1098, 0.1203, 0.9347], ["La", 0.3467, 0.2985, 0.7874], ["O", 0.6946, 0.6875, 0.4449], ["O", 0.1687, 0.7953, 0.7029], ["Si", 0.4792, 0.6467, 0.6844], ["N", 0.5066, 0.6024, 0.8826], ["O", 0.7114, 0.5185, 0.9597], ["O", 0.0064, 0.1755, 0.7524], ["N", 0.5189, 0.5043, 0.461], ["Si", 0.9363, 0.7471, 0.5425], ["Si", 0.1022, 0.8635, 0.6031], ["O", 0.2263, 0.8462, 0.84], ["O", 0.5044, 0.0347, 0.6062], ["Si", 0.1563, 0.6378, 0.4846]]}, "definitions": "The barrier for holes is the channel's valence edge less the insulator's, and that for electrons is the insulator's conduction edge less the channel's. By our own rule, the glass's valence edge passes over one filled level for every 20 anions, which in oxides usually puts it 0.2 to 0.7 eV under the highest, and with nitrogen can put it further. Its conduction edge passes over up to as many empty levels that are spread over fewer than ten atoms.", "run_times": ["r²SCAN and HSE06 on the channel's crystal in our DFT code (8 atoms): 26 s on 16 vCPUs (Intel Xeon).", "melt, quench and vibrations of the glass with PET-MAD, 6 runs (114 atoms): 2,198 to 2,307 s each on 4 vCPUs (AMD EPYC).", "r²SCAN relaxation of the glass in our DFT code, 6 runs (114 atoms): 199 to 964 s each on 16 vCPUs (AMD EPYC, Intel Xeon).", "levels of the glass in our DFT code, once with HSE06 and twice with dielectric-dependent PBE0, 6 runs (114 atoms): 216 to 518 s each on 16 vCPUs (AMD EPYC, Intel Xeon).", "melt and quench of the insulator on the channel with PET-MAD, 10 runs (232 atoms): 568 to 1,410 s each on 16 vCPUs (AMD EPYC, Intel Xeon).", "r²SCAN relaxation of the stack in our DFT code, 10 runs (232 atoms): 103 to 299 s each on 16 vCPUs (AMD EPYC, Intel Xeon)."]}